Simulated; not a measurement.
{"material": "amorphous SiO₂/largely crystalline HfO₂ with an oxide layer of 75% V and 25% Ge", "family": "dipole layers between amorphous silica and largely crystalline hafnia", "design": {"dopant": "Ge", "codopant": "V", "share": 75}, "added_cations_1e14_per_cm2": {"Ge": 1.81, "V": 5.44}, "method": "Learned potentials made this structure. NEP89 quenched the two films, and PET-MAD relaxed them, and then, with every mass set to 25 u, melted the middle of the stack at 5000 K, held it at 3200 K for 4.5 ps, cooled it to 1400 K in 9 ps and then to 100 K, and relaxed it. r²SCAN at 500 eV (PAW, Γ point, dipole correction) then relaxed it for up to 12 steps, towards 0.12 eV/Å. Atoms tagged 0 stayed where the potentials put them, and those tagged 2 moved as one body. The undoped stacks' and crystalline oxides' values were calculated beforehand in the DFT code, with the same PAW files. A threshold shift is the vacuum step of a blank, which is the same stack with a layer of HfO₂, less this stack's.", "check_against_measurements": "This method missed its check: for six elements, differences between mean shifts were 0.32 V off, where 0.25 was allowed and predicting no change gives 0.44. That supports a large change's direction, and not its size. The other quantities are unchecked. No measured shift was compared for Ge. No measured shift was compared for V.", "limits": "There is no silicon channel, gate metal or fixed charge, and the layer was put at the interface by hand. The potentials have no explicit long-range electrostatics. PET-MAD's energies favour large dipoles more than r²SCAN's do, so it probably exaggerates differences between layers. The slab's free faces can set its gap. The melt's height is fixed by an assumed volume for each oxide, which the added thickness mostly repeats.", "note": "This is one small glass. Its step scatters from glass to glass by 0.6 to 1.2 V, depending on the layer, so only the mean of many is a prediction. A state's shares are as the DFT code divides it among the atoms, and another division would give other shares.", "zero_of_the_shifts": "The blank only adds HfO₂ to HfO₂, which should shift nothing, yet its vacuum step lies 0.26 ± 0.05 V from that of the stack with no layer, for an unknown cause. So the zero of these shifts is unsure by about that much, and those from the blank were mostly more negative than the measured ones.", "threshold_shift_of_all_cells_V": {"mean": -0.283, "standard_error": 0.065, "cells": 126, "mean_from_the_stack_with_no_layer": -0.012}, "r2SCAN": {"vacuum_step_hafnia_less_silica_eV": -1.449, "slab_gap_eV": 1.752, "highest_filled_state_shares": {"O": 0.96, "Si": 0.0, "Hf": 0.04, "V": 0.0, "Ge": 0.0}, "lowest_empty_state_shares": {"O": 0.26, "Si": 0.0, "Hf": 0.03, "V": 0.71, "Ge": 0.0}, "threshold_shift_V": -0.55, "largest_force_left_eV_per_angstrom": 0.096, "dopants": {"Ge": {"effective_coordination_number": 4.17, "oxygen_bond_angstrom": 1.768, "share_of_its_oxygens_on_Si": 0.12, "share_of_its_oxygens_on_Hf": 0.5}, "V": {"effective_coordination_number": 4.01, "oxygen_bond_angstrom": 1.741, "share_of_its_oxygens_on_Si": 0.22, "share_of_its_oxygens_on_Hf": 0.57}}, "Si_O_Si_bridges": 42, "oxygens_on_one_Si": 12, "O_O_bonds": 0}, "HSE06_on_that_structure": {"vacuum_step_hafnia_less_silica_eV": -1.535, "slab_gap_eV": 2.912}, "structure_from_the_learned_potentials": {"cell_angstrom": [10.5, 10.5, 30.0], "elements": "O O O O Si O O Si O O O Si O O Si O O Si O O O O O O O O O O Si O Si O Si O O Si O Si O O O O Si O Si O O Si O O Si Si Si O O Si O O O O O Si Si O Si Si O Si Si Si O O O O O O O O O O O Hf Hf O Hf Hf O O O O O O O O O O O O O Hf O Hf O Hf O O O Hf O O O O Hf O O O O O Hf O Hf O Hf Hf Hf Hf Hf Hf Hf Hf O O O Hf Hf O O Hf O O O Hf O Hf O V O V O O O O Ge O O V O O O V O O O V O O V O O O Ge", "tags": "101111010100111100110011010010011000100010010101010101110000000101001001112111112221212111222121222222121211122211112212112111112122122222221112111111111111111111111111111", "positions_angstrom": [[1.047, 1.889, 9.996], [8.316, 8.392, 5.539], [5.694, 7.343, 11.752], [10.154, 2.424, 12.147], [0.119, 3.015, 10.703], [1.276, 7.02, 10.04], [6.318, 6.711, 5.36], [4.212, 2.224, 11.104], [1.421, 1.264, 5.614], [6.451, 0.493, 10.488], [6.534, 1.057, 6.039], [5.37, 5.598, 6.052], [3.862, 0.661, 10.603], [4.182, 5.816, 10.055], [6.4, 0.918, 12.1], [0.999, 4.33, 10.986], [9.181, 1.003, 5.68], [1.27, 0.757, 8.911], [0.225, 5.673, 15.314], [5.145, 3.242, 18.014], [0.269, 9.429, 5.815], [5.67, 9.144, 5.847], [7.802, 8.861, 12.469], [3.177, 7.671, 8.527], [2.613, 5.385, 7.655], [10.161, 8.151, 11.608], [7.86, 4.992, 8.216], [8.038, 2.604, 7.397], [4.183, 6.888, 11.337], [3.978, 0.631, 5.815], [2.709, 4.539, 6.271], [9.326, 6.047, 10.281], [2.282, 8.288, 9.726], [3.137, 3.019, 6.568], [5.168, 0.045, 8.112], [8.206, 8.943, 8.439], [1.498, 9.709, 9.53], [0.126, 0.5, 6.198], [1.202, 4.577, 5.678], [2.591, 0.856, 7.984], [5.378, 2.162, 12.228], [9.595, 8.329, 7.86], [6.825, 8.054, 6.121], [3.309, 8.222, 11.014], [2.78, 1.459, 6.483], [4.939, 2.488, 9.609], [8.992, 4.563, 5.877], [8.908, 9.108, 11.358], [10.44, 6.802, 5.886], [2.74, 0.037, 16.868], [10.389, 5.257, 6.359], [9.344, 1.1, 12.602], [3.793, 6.082, 8.496], [9.51, 0.099, 11.336], [9.377, 3.491, 9.786], [6.581, 3.952, 18.097], [3.939, 5.173, 5.383], [8.042, 10.459, 7.874], [7.034, 8.044, 7.75], [0.086, 0.824, 7.81], [4.993, 6.322, 7.452], [9.786, 8.22, 6.245], [7.77, 4.099, 6.867], [8.156, 8.776, 9.992], [9.235, 4.966, 9.086], [5.144, 0.816, 9.532], [6.305, 4.276, 6.208], [5.329, 0.082, 6.489], [0.084, 6.704, 11.052], [7.97, 1.132, 6.762], [10.423, 5.112, 7.994], [9.844, 0.336, 13.931], [1.604, 9.118, 18.796], [1.832, 4.693, 19.473], [5.684, 7.133, 24.586], [4.439, 5.677, 18.94], [4.412, 3.908, 20.935], [6.56, 7.208, 19.696], [4.446, 10.228, 20.991], [7.11, 10.137, 19.22], [8.446, 1.882, 22.823], [1.726, 8.878, 24.212], [4.313, 0.13, 23.113], [7.393, 4.987, 14.743], [9.56, 3.632, 23.113], [5.726, 5.568, 20.55], [5.725, 5.376, 22.63], [10.057, 3.541, 20.768], [8.493, 10.403, 16.547], [4.439, 7.32, 21.097], [8.126, 7.128, 24.638], [2.874, 0.129, 24.636], [3.197, 5.38, 22.824], [5.169, 6.465, 15.813], [0.433, 7.131, 24.584], [1.727, 10.278, 20.895], [5.684, 3.629, 24.587], [0.476, 8.878, 22.627], [2.874, 3.629, 24.64], [1.726, 5.379, 24.212], [8.125, 0.129, 24.636], [6.978, 8.878, 24.213], [0.813, 6.965, 17.484], [1.726, 1.877, 24.212], [7.016, 4.304, 19.663], [0.474, 5.38, 22.626], [1.617, 7.364, 20.627], [0.061, 8.868, 20.368], [9.63, 7.183, 21.02], [3.197, 1.881, 22.823], [8.448, 8.879, 22.823], [8.446, 5.38, 22.822], [3.048, 8.816, 20.375], [0.456, 9.199, 16.17], [8.706, 6.68, 16.502], [0.019, 1.715, 18.766], [8.125, 3.631, 24.64], [5.724, 1.871, 22.63], [2.095, 4.507, 12.655], [0.474, 1.87, 22.628], [5.181, 7.145, 17.792], [1.109, 3.329, 14.162], [6.977, 1.878, 24.214], [3.54, 7.007, 14.755], [1.748, 1.572, 17.484], [0.507, 5.632, 20.527], [0.83, 1.522, 20.634], [5.958, 8.995, 20.455], [4.311, 3.63, 23.116], [3.559, 3.75, 19.187], [2.874, 7.129, 24.637], [5.725, 8.877, 22.63], [3.237, 7.788, 16.675], [9.563, 0.13, 23.111], [6.977, 5.379, 24.214], [3.197, 8.879, 22.823], [0.434, 3.631, 24.582], [4.312, 7.131, 23.113], [5.684, 0.13, 24.586], [0.433, 0.13, 24.584], [6.627, 5.436, 17.358], [9.435, 3.421, 18.722], [4.512, 8.711, 18.938], [9.563, 7.13, 23.111], [3.484, 6.054, 12.591], [0.298, 7.013, 14.115], [0.513, 6.062, 12.547], [7.091, 6.234, 15.635], [2.471, 3.277, 16.713], [5.815, 10.199, 12.986], [7.854, 3.056, 17.636], [0.301, 1.534, 16.144], [10.01, 0.087, 15.647], [6.933, 7.586, 14.441], [2.619, 5.122, 14.792], [10.092, 5.959, 17.182], [9.757, 0.165, 20.962], [2.488, 2.002, 19.391], [1.748, 7.876, 14.298], [6.176, 8.444, 13.102], [4.571, 8.323, 13.826], [9.288, 8.747, 18.699], [7.784, 1.462, 12.709], [7.952, 9.406, 17.905], [0.054, 4.113, 17.048], [6.801, 8.318, 17.247], [1.39, 4.132, 15.586], [3.118, 3.128, 11.794], [9.646, 5.461, 18.898], [9.536, 7.934, 14.253], [1.956, 8.962, 17.08]]}, "structure_after_r2SCAN": {"cell_angstrom": [10.5, 10.5, 30.0], "elements": "O O O O Si O O Si O O O Si O O Si O O Si O O O O O O O O O O Si O Si O Si O O Si O Si O O O O Si O Si O O Si O O Si Si Si O O Si O O O O O Si Si O Si Si O Si Si Si O O O O O O O O O O O Hf Hf O Hf Hf O O O O O O O O O O O O O Hf O Hf O Hf O O O Hf O O O O Hf O O O O O Hf O Hf O Hf Hf Hf Hf Hf Hf Hf Hf O O O Hf Hf O O Hf O O O Hf O Hf O V O V O O O O Ge O O V O O O V O O O V O O V O O O Ge", "tags": "101111010100111100110011010010011000100010010101010101110000000101001001112111112221212111222121222222121211122211112212112111112122122222221112111111111111111111111111111", "positions_angstrom": [[1.078, 1.935, 9.958], [8.316, 8.392, 5.539], [5.588, 7.389, 11.836], [10.211, 2.481, 12.107], [0.171, 3.074, 10.665], [1.123, 7.146, 10.126], [6.318, 6.711, 5.36], [4.059, 2.277, 11.083], [1.421, 1.264, 5.614], [6.334, 0.53, 10.46], [6.534, 1.057, 6.039], [5.37, 5.598, 6.052], [3.764, 0.688, 10.614], [4.168, 5.841, 10.065], [6.314, 1.054, 12.037], [1.003, 4.436, 10.932], [9.181, 1.003, 5.68], [1.27, 0.757, 8.911], [-0.018, 6.13, 15.276], [4.726, 3.841, 18.185], [0.269, 9.429, 5.815], [5.67, 9.144, 5.847], [7.593, 8.975, 12.425], [3.096, 7.642, 8.54], [2.613, 5.385, 7.655], [9.938, 7.983, 11.906], [7.86, 4.992, 8.216], [8.038, 2.604, 7.397], [4.113, 6.904, 11.36], [3.978, 0.631, 5.815], [2.709, 4.539, 6.271], [9.258, 6.042, 10.286], [2.223, 8.296, 9.735], [3.137, 3.019, 6.568], [5.168, 0.045, 8.112], [8.206, 8.943, 8.439], [1.464, 9.728, 9.536], [0.126, 0.5, 6.198], [1.202, 4.577, 5.678], [2.591, 0.856, 7.984], [5.292, 2.3, 12.138], [9.595, 8.329, 7.86], [6.825, 8.054, 6.121], [3.255, 8.24, 11.001], [2.78, 1.459, 6.483], [4.76, 2.517, 9.56], [8.992, 4.563, 5.877], [8.829, 9.113, 11.462], [10.44, 6.802, 5.886], [2.315, 0.499, 16.896], [10.389, 5.257, 6.359], [9.286, 1.239, 12.578], [3.793, 6.082, 8.496], [9.58, 0.036, 11.522], [9.399, 3.494, 9.769], [6.157, 4.543, 18.337], [3.939, 5.173, 5.383], [8.042, 10.459, 7.874], [7.034, 8.044, 7.75], [0.086, 0.824, 7.81], [4.993, 6.322, 7.452], [9.786, 8.22, 6.245], [7.77, 4.099, 6.867], [8.282, 8.805, 10.0], [9.235, 4.966, 9.086], [5.024, 0.853, 9.513], [6.305, 4.276, 6.208], [5.329, 0.082, 6.489], [0.003, 6.623, 11.126], [7.97, 1.132, 6.762], [10.423, 5.112, 7.994], [9.581, 0.714, 14.052], [1.11, 9.786, 18.836], [1.309, 5.299, 19.561], [5.122, 7.799, 24.667], [3.907, 6.307, 18.959], [3.82, 4.578, 21.011], [5.992, 7.853, 19.753], [3.914, 10.873, 21.051], [6.614, 10.726, 19.251], [7.884, 2.547, 22.904], [1.164, 9.544, 24.293], [3.751, 0.795, 23.194], [6.932, 5.317, 14.998], [8.998, 4.297, 23.194], [5.112, 6.23, 20.646], [5.162, 6.042, 22.711], [9.582, 4.189, 20.809], [8.077, 10.987, 16.618], [3.89, 7.989, 21.168], [7.564, 7.793, 24.719], [2.312, 0.795, 24.718], [2.635, 6.046, 22.906], [4.806, 6.986, 15.921], [-0.129, 7.797, 24.665], [1.203, 10.894, 20.979], [5.122, 4.295, 24.669], [-0.086, 9.543, 22.708], [2.312, 4.295, 24.721], [1.164, 6.045, 24.293], [7.563, 0.794, 24.717], [6.416, 9.544, 24.294], [0.526, 7.561, 17.46], [1.164, 2.543, 24.293], [6.456, 4.998, 19.882], [-0.088, 6.046, 22.707], [1.087, 8.01, 20.676], [-0.468, 9.518, 20.453], [9.095, 7.832, 21.086], [2.635, 2.546, 22.905], [7.886, 9.544, 22.904], [7.884, 6.046, 22.903], [2.527, 9.466, 20.413], [0.035, 9.688, 16.188], [8.377, 7.138, 16.496], [-0.373, 2.273, 18.865], [7.563, 4.296, 24.721], [5.162, 2.537, 22.711], [1.992, 4.594, 12.709], [-0.088, 2.536, 22.709], [4.731, 7.775, 17.876], [0.923, 3.648, 14.3], [6.415, 2.543, 24.295], [3.192, 7.444, 14.82], [1.376, 2.008, 17.624], [-0.008, 6.288, 20.598], [0.366, 2.155, 20.747], [5.425, 9.653, 20.518], [3.749, 4.296, 23.197], [3.045, 4.358, 19.225], [2.312, 7.794, 24.719], [5.163, 9.543, 22.711], [2.859, 8.335, 16.67], [9.001, 0.796, 23.192], [6.415, 6.045, 24.295], [2.635, 9.545, 22.904], [-0.128, 4.297, 24.663], [3.75, 7.797, 23.194], [5.122, 0.796, 24.667], [-0.129, 0.795, 24.665], [6.251, 6.007, 17.535], [9.14, 4.021, 18.763], [4.01, 9.356, 18.981], [9.0, 7.796, 23.192], [3.338, 6.108, 12.579], [-0.042, 7.399, 13.926], [0.401, 5.996, 12.611], [6.698, 6.627, 15.82], [2.087, 3.778, 16.921], [5.736, 10.423, 13.046], [7.442, 3.644, 17.922], [-0.092, 2.054, 16.301], [9.634, 0.612, 15.77], [6.624, 7.934, 14.521], [2.405, 5.499, 14.906], [9.805, 6.514, 17.157], [9.246, 0.818, 21.044], [2.061, 2.582, 19.517], [1.398, 8.239, 14.203], [5.951, 8.642, 13.116], [4.275, 8.546, 13.698], [8.834, 9.344, 18.734], [7.741, 1.646, 12.459], [7.491, 9.994, 17.956], [-0.287, 4.678, 17.079], [6.421, 8.853, 17.276], [1.114, 4.589, 15.656], [2.957, 3.123, 11.854], [9.269, 6.098, 18.864], [9.225, 8.278, 14.348], [1.493, 9.421, 17.133]]}, "run_times": ["melt and quench of 2 cells with the learned potential PET-MAD, 64 runs (171 atoms): 2,425 to 5,981 s each on 4 vCPUs (AMD EPYC, Intel Xeon).", "r²SCAN relaxation, 128 runs (171 atoms): 120 to 1,253 s each on 16 vCPUs (AMD EPYC, Intel Xeon).", "HSE06 single point, 4 runs (171 atoms): 640 to 1,909 s each on 16 vCPUs (AMD EPYC, Intel Xeon)."]}